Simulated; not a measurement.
{"film": "amorphous In–Ga–Zn oxide (In:Ga:Zn = 1:1:2)", "defect": "an oxygen vacancy", "method": "Plane-wave PAW DFT in VASP 6.6.1, with the potentials In_d, Ga_d_GW, Zn, O and H, at 450 eV, in a periodic amorphous cell of about 72 metal atoms, made self-consistent at the one k-point (¼, ¼, ¼). Each run begins with a rough one in PBEsol, which in a charged cell gives a BRMIX warning, as it starts from neutral atoms. Every run is a single point at a structure that r²SCAN relaxed in our DFT code, in a cell that a learned potential had quenched. A defect's structure is a minimum from a search about one site. It needn't be the lowest there, nor its charge the stable one. The cell has one defect for about 100 O, and a uniform background cancels any charge. Its O are matched to the perfect film's by the least movement, which also names any vacant site, and a distance from the defect is from the nearest of that site and its H. r²SCAN and LAK are meta-GGAs, and HSE06 is a screened hybrid. A shift is a core electron's binding energy, as XPS sees it, less its element's mean in the perfect cell. An initial-state shift has no hole, and is that of the depth of r²SCAN's 1s level, for the metals too. A shift with the hole comes from the cost in total energy of taking an electron from one atom's O 1s, In 3d, Ga 2p or Zn 2p shell and out of the cell, while the valence electrons relax, without spin, and the atoms and the other core electrons are held. That cost less the 1s level's depth is set against its mean over eight O, or two atoms of that metal, drawn at random from the perfect cell, and the difference is added to the initial-state shift. A defect's cell is aligned with the perfect one on the levels of the half of the atoms that lie furthest from the defect. The atoms described are any hydroxyl's O, the nearest metal to any H on metal and, where electrons are trapped, the nearby metal or pair of metals whose spheres gain most s electrons in r²SCAN. Beside an H, those must also match the metals that hold the electrons in our DFT code. If that leaves no O or no metal, the most changed one is added, which is that within 4 Å whose 1s level the defect moves most, up or down. In, Ga and Zn count as bonded to O within 2.65, 2.35 and 2.5 Å, and to H within 2.45, 2.2 and 2.25, and H to O within 1.3.", "film's_making": "The film is modelled by 8 cubic, periodic and stoichiometric cells of 162 atoms, with no surface and no hydrogen of their own. A learned potential cooled each from a melt, at 30 K/ps from 1,900 to 700 K, at no pressure. Most compositions were cooled more slowly, but those like this one then tend to crystallise. r²SCAN relaxed the cells to zero pressure, though a cube keeps a shear stress of about 1 GPa, and aged them: it put a vacancy (neutral, and +2) or a proton at each O, or a hydride beside each metal atom, relaxed, undid that and relaxed again, and kept any form that was over 0.04 eV lower with no O–O or metal–metal bond. A wider search can still find lower ones. A sputtered or ALD film isn't made so, and its structure may differ.", "known_errors": "An initial-state shift can have the wrong sign beside a defect: in our first 450 or so defects, r²SCAN's hole added 0.4 to 1.0 eV at a hydroxyl, and took 0.3 to 1.0 eV from a metal with trapped electrons, 0.2 ± 0.1 from a hydride's metal and 0.1 ± 0.2 from an O beside a vacancy. Beside a charged defect that was alone, with no free carriers, the shifts would be roughly 0.2 eV higher for each positive charge and lower for each negative one, which can be 100% of them, and that isn't added. The few drawn atoms leave the zero of the shifts with a hole unsure by about 0.04 eV, or 8% of a shift of 0.5 eV. In five defects' cells, a cutoff of 600 eV or four k-points moved r²SCAN's shifts by at most 0.01 eV, or 2% of their mean size. Between gases, such shifts were within about 5% of those of PySCF with all electrons, though each metal had only two or three gases. No larger cell was tried, and no second code has repeated a film.", "lab_check": "Against hydroxyls' measured O 1s shifts in eight crystalline hydroxides and oxyhydroxides, r²SCAN's were 14% (0.16 eV) off on average, mostly too small, which passes our bar of 25%. LAK's and HSE06's were 12% off. In amorphous InGaZnO₄, ZnGa₂O₄ and ZnAl₂O₄, seven separations of O 1s from a metal's line, less the same in that metal's own oxide, were 92% (0.23 eV) off in r²SCAN, which misses that bar, though the sources themselves scatter by 0.1 to 0.3 eV. The shifts of metal–metal bonds in GaSe and InSe had the right sign and were 33% too small, but are too few for a test. No shift at a vacancy or a hydride was checked.", "series": "XPS shifts: oxygen vacancies in amorphous In–Ga–Zn oxide (In:Ga:Zn = 1:1:2)", "cell": {"name": "cell 7, site 139", "atoms_with_no_defect": "In18 Ga18 Zn36 O90", "side_Å": 12.91, "film's_density_g/cm³": 5.67}, "charge": "0", "metals_about_the_vacant_site_in_the_perfect_film": "GaZn3", "atoms_within_4_Å_of_the_defect_or_described_below,_by_their_numbers_in_this_cell,_xyz_in_Å": "the vacant site: 0.00 0.00 0.00; Ga 34: -0.34 -1.15 0.77; Zn 54: 1.54 -0.03 -0.77; Zn 65: -1.27 0.30 -1.12; Zn 69: -0.22 1.65 1.53; O 78: -1.21 2.13 -0.14; O 98: 0.91 -1.51 2.09; O 95: -2.09 -1.03 1.56; O 110: -0.32 -2.89 0.01; O 113: 1.59 1.71 -1.86; O 114: -2.68 -1.08 -1.20; O 94: 1.83 -1.66 -1.93; O 126: 1.18 2.75 0.94; O 144: 3.12 0.08 0.38; O 119: -0.64 0.74 3.15; Zn 40: 0.47 3.17 -0.83; O 117: -1.43 1.09 -2.85; Zn 64: 0.35 -2.99 -1.81; Zn 56: 0.39 1.30 -3.44; Ga 20: -3.21 -1.89 0.38; Zn 60: 0.50 -0.87 3.83; Ga 26: -2.97 2.64 0.14", "atoms": [{"line": "O 1s of atom 78", "is": "the most changed O within 4 Å", "neighbours_(and_how_many_O_each_metal_has)": "Ga at 1.85 Å (4 O), Zn at 1.99 Å (3 O), Zn at 2.07 Å (3 O), Zn at 2.10 Å (4 O)", "from_the_defect_Å": 2.45, "in_the_perfect_film": "Ga at 1.82 Å (4 O), Zn at 2.06 Å (4 O), Zn at 2.06 Å (4 O), Zn at 2.07 Å (4 O)", "moved_from_there_Å": 0.22, "initial-state_shift_in_r²SCAN_eV": 0.23, "of_which_the_change_from_the_perfect_film_eV": 0.42, "shift_with_the_hole_eV": {"r²SCAN": 0.16, "LAK": 0.14, "HSE06": 0.14}}, {"line": "Ga 2p of atom 34", "is": "a metal with a share of the trapped electrons", "neighbours": "O at 1.85, 1.90 and 1.92 Å; nearest metal Zn at 2.57 Å", "from_the_defect_Å": 1.43, "in_the_perfect_film": "O at 1.82, 1.83, 1.85 and 1.86 Å; nearest metal In at 2.91 Å", "moved_from_there_Å": 0.41, "s_electrons_gained_in_r²SCAN": 0.07, "initial-state_shift_in_r²SCAN_eV": 0.21, "of_which_the_change_from_the_perfect_film_eV": 0.37, "shift_with_the_hole_eV": {"r²SCAN": -0.37, "LAK": -0.37, "HSE06": -0.4}}], "other_atoms_within_4_Å": {"columns": "the atom (and its neighbours), its distance from the defect in Å, its initial-state shift in r²SCAN, and the change in that from the perfect film, in eV", "rows": ["Zn 54 (3 O, was 4 O) 1.72 0.75 0.90", "Zn 65 (3 O, was 4 O) 1.72 0.67 0.82", "Zn 69 (3 O, was 4 O) 2.26 0.89 0.79", "O 98 (InGaZn) 2.73 -0.40 -0.01", "O 95 (InGa2) 2.80 0.06 -0.19", "O 110 (In2GaZn) 2.91 -0.04 -0.10", "O 113 (GaZn3) 2.98 0.61 0.07", "O 114 (InGaZn) 3.13 -0.15 -0.06", "O 94 (In2Zn2) 3.13 0.03 -0.05", "O 126 (GaZn2) 3.14 -0.24 0.22", "O 144 (GaZn2) 3.14 -0.04 0.03", "O 119 (InGaZn2) 3.30 0.56 0.08", "Zn 40 (4 O) 3.31 0.24 0.10", "O 117 (Zn3, was InZn3) 3.37 -0.39 -0.11", "Zn 64 (4 O) 3.51 -0.17 -0.05", "Zn 56 (4 O) 3.70 -0.01 -0.02", "Ga 20 (4 O) 3.74 -0.09 -0.07", "Zn 60 (4 O) 3.96 -0.22 0.01", "Ga 26 (4 O) 3.97 -0.05 0.13"]}, "initial-state_shifts_in_r²SCAN_of_the_cell's_89_O": {"mean_change_from_the_perfect_film_of_the_11_within_4_Å_eV": 0.03, "greatest_eV": {"here": 0.87, "at_the_same_sites_in_the_perfect_film": 0.88}, "number_over_+0.8_eV": {"here": 2, "at_the_same_sites_in_the_perfect_film": 2}}, "mean_seconds_for_one_hole_on_16_vCPUs,_with_the_last_two_starting_from_r²SCAN's_orbitals": {"the start in PBEsol": 210, "r²SCAN": 366, "LAK": 416, "HSE06": 2277}, "run_times": ["r²SCAN ground state, with core levels and field gradients, in VASP, 2 runs (161 to 162 atoms): 710 to 942 s each on 16 vCPUs (AMD EPYC).", "single points with a core hole in r²SCAN, then LAK, then HSE06, in VASP, 2 runs (161 atoms): 2,798 to 3,743 s each on 16 vCPUs (AMD EPYC, Intel Xeon).", "LAK ground state, with core levels and field gradients, in VASP (161 atoms): 1,082 s on 16 vCPUs (AMD EPYC).", "HSE06 ground state, with core levels and field gradients, in VASP (161 atoms): 2,338 s on 16 vCPUs (Intel Xeon)."]}